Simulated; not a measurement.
{"material": "HfCo₂ on 3C-SiC(001)", "family": "contacts to silicon carbide", "design": {"semiconductor": "3C-SiC", "face": "(001)", "contact": "HfCo2"}, "name": "HfCo₂ on 3C-SiC(001)", "semiconductor": "3C-SiC", "semiconductor_face": "(001)", "contact": "HfCo2", "contact_structure": "relaxed from COD 1524140", "contact_space_group": "Fd-3m", "spin": "collinear, started from parallel moments", "terminating_element": null, "segregated_element": null, "method": "Periodic cells of alternating semiconductor and contact, each with two interfaces and its own orientation of the contact, which takes the strain. The learned potential PET-MAD chose each cell's endings and arrangement. Our DFT code then relaxed all but the semiconductor's middle in r²SCAN (PAW, 480 eV). A barrier joins r²SCAN's Fermi level to the bulk's HSE06 band edges through the electrostatic potential in that middle, with spin–orbit coupling in the valence edge. It and the interface energy are means of the cell's two interfaces. The interface energy is against the bulk semiconductor and the strained contact, whose strain energy is r²SCAN's, at the chemical potentials given, which are in the middle of any range that is left free, and against the pure element for any added atoms. What any stress in that crystal adds to their difference is taken out. The comparison with measurements doesn't test that strain energy. The interface energy with no reservoir has each cell at the potentials that favour it least, of those that the two crystals allow. A relaxation has settled once its forces are under 0.12 eV/Å and the next step promises under 0.03 eV, or once they are under 0.35 eV/Å and two steps have gained under 0.03 eV.", "check_against_measurements": {"summary": "This method failed its comparison with measurements on such contacts. Against 8 published barriers of cleanly laid or reacted contacts on bare 6H-SiC, it was 0.39 eV off (root mean square), and 0.18 eV too high on average. Seven more, on oxygen-covered 3C-SiC, were 0.71 eV too low. Over all 15, the difference between two contacts was 0.51 eV off, which is worse than the 0.41 eV of predicting none, and had the right sign in only 12 of 23 pairs that differ by 0.2 eV or more. Most compounds, and interface energies, are unchecked. The calculated gaps are 0.11 to 0.14 eV under the measured ones in Hara's thesis (Kyoto University). So these values are this method's, and aren't known to be a real contact's.", "properties": {}}, "notes": ["with one cell, the barrier is that of the arrangement found, and another search could give a different one", "every interface is clean and at 0 K; the search lets the outer 3 to 4 Å of each crystal mix, which for a reactive metal can take up most or all of the contact, as that may be only 11 Å thick", "the search is short and can miss the lowest arrangement, and the barriers have no image lowering or band bending", "the k-mesh is shifted to leave out the zone's centre, so states at a band's very edge aren't sampled; a negative barrier means that the Fermi level lies in the band, and its size is rough", "VASP supplied the band edges' small steps from the k-mesh to the true extrema, and the spin–orbit shift"], "electron_barrier_eV": 0.66, "hole_barrier_eV": 1.56, "hse06_band_gap_eV": 2.22, "interface_energy_J_per_m2": 1.64, "interface_energy_with_no_reservoir_J_per_m2": 1.93, "values_are": "means over the cells", "cells_without_a_result": 0, "barrier_standard_error_eV": 0.27, "barrier_standard_error_is": "from the 0.27 eV by which such a contact's cells usually scatter", "chemical_potentials_against_the_elements_eV": {"Si": -0.36, "C": -0.36, "Hf": -0.44, "Co": -0.22}, "cells": [{"contact_face": "(100)", "contact_strains_percent": [-0.1, -0.1], "area_angstrom2": 47.4, "formula": "C45Co33Hf18Si48", "electron_barrier_eV": 0.66, "hole_barrier_eV": 1.56, "interface_energy_J_per_m2": 1.64, "rough_electron_barriers_at_the_semiconductors_upper_and_lower_faces_from_the_field_in_its_middle_eV": [0.56, 0.75], "k_mesh": [4, 4, 1], "largest_force_eV_per_angstrom": 0.124, "relaxation_settled": true, "thickest_mixed_layer_angstrom": 0.1, "contact_atoms": 51, "contact_atoms_over_3.6_angstrom_from_the_semiconductors": 34, "structure_from_the_learned_potential": {"lattice_angstrom": [[3.079, 6.157, 0.0], [-6.157, 3.079, 0.0], [2.171, -0.083, 35.12]], "species": ["Co", "Co", "Co", "Co", "Hf", "Hf", "Co", "Co", "Co", "Co", "Hf", "Hf", "Si", "Si", "Si", "Si", "C", "C", "C", "C", "C", "Si", "Si", "Si", "Si", "Si", "C", "C", "C", "C", "C", "Si", "Si", "Si", "Si", "Si", "C", "C", "C", "C", "C", "Si", "Si", "Si", "Si", "Si", "C", "C", "C", "C", "C", "Si", "Si", "Si", "Si", "Si", "C", "C", "C", "C", "C", "Si", "Si", "Si", "Si", "Si", "C", "C", "C", "C", "C", "Si", "Si", "Si", "Si", "Si", "C", "C", "C", "C", "C", "Si", "Si", "Si", "Si", "Si", "C", "C", "C", "C", "C", "Si", "Si", "Si", "Si", "Si", "C", "C", "C", "C", "C", "Si", "Si", "Si", "Co", "Si", "Hf", "Hf", "Co", "Co", "Co", "Co", "Hf", "Hf", "Co", "Co", "Co", "Co", "Hf", "Hf", "Co", "Co", "Co", "Co", "Hf", "Hf", "Co", "Co", "Co", "Co", "Hf", "Hf", "Co", "Co", "Co", "Co", "Hf", "Hf", "Co", "Co", "Co", "Co", "Hf", "Hf"], "cartesian_positions_angstrom": [[-2.897, 7.867, -13.938], [-0.784, 0.884, -13.912], [-1.556, 3.238, -13.855], [-2.191, 5.564, -13.806], [-0.294, 7.42, -13.123], [0.973, 2.754, -13.024], [1.66, 5.373, -12.419], [-5.391, 3.299, -12.248], [-0.598, 4.688, -12.193], [-2.977, 4.113, -11.983], [-2.702, 6.623, -11.281], [-1.286, 1.496, -10.833], [-3.944, 2.312, -10.764], [-4.597, 4.604, -10.418], [1.081, 4.732, -10.403], [-1.5, 4.474, -10.208], [1.552, 3.142, -9.374], [-1.611, 6.121, -9.295], [1.491, 6.159, -9.264], [-4.553, 3.154, -9.184], [-1.513, 2.999, -9.159], [-0.047, 6.193, -8.222], [3.063, 6.141, -8.217], [-3.084, 6.175, -8.18], [0.022, 3.068, -8.165], [-3.036, 3.081, -8.109], [0.004, 4.632, -7.096], [-3.085, 7.702, -7.09], [0.02, 1.522, -7.09], [-0.017, 7.689, -7.063], [-3.083, 4.644, -7.06], [1.533, 4.627, -5.999], [-1.536, 1.532, -5.998], [-1.532, 4.628, -5.993], [-1.548, 7.697, -5.985], [-4.618, 4.616, -5.982], [-4.619, 3.078, -4.893], [1.536, 3.084, -4.9], [1.542, 6.159, -4.898], [-1.539, 3.079, -4.906], [-1.539, 6.16, -4.893], [0.0, 6.157, -3.81], [-3.079, 3.079, -3.81], [-3.079, 6.157, -3.81], [0.0, 0.0, -3.81], [0.0, 3.079, -3.81], [-3.079, 1.539, -2.721], [-3.079, 4.618, -2.721], [-3.079, 7.696, -2.721], [0.0, 1.539, -2.721], [0.0, 4.618, -2.721], [1.539, 4.618, -1.633], [-1.539, 1.539, -1.633], [-1.539, 4.618, -1.633], [-1.539, 7.696, -1.633], [-4.618, 4.618, -1.633], [1.539, 6.157, -0.544], [-1.539, 3.079, -0.544], [-1.539, 6.157, -0.544], [-4.618, 3.079, -0.544], [1.539, 3.079, -0.544], [-3.079, 6.157, 0.544], [0.0, 0.0, 0.544], [0.0, 3.079, 0.544], [0.0, 6.157, 0.544], [-3.079, 3.079, 0.544], [-3.079, 7.696, 1.633], [0.0, 1.539, 1.633], [0.0, 4.618, 1.633], [-3.079, 1.539, 1.633], [-3.079, 4.618, 1.633], [-1.539, 4.618, 2.721], [-1.539, 7.696, 2.721], [-4.618, 4.618, 2.721], [1.539, 4.618, 2.721], [-1.539, 1.539, 2.721], [-1.539, 6.157, 3.81], [-4.618, 3.079, 3.81], [1.539, 3.079, 3.81], [1.539, 6.157, 3.81], [-1.539, 3.079, 3.81], [-0.001, 3.062, 4.901], [0.008, 6.157, 4.9], [-3.076, 3.081, 4.898], [-3.084, 6.16, 4.899], [-0.003, -0.001, 4.906], [0.012, 4.598, 5.97], [-3.105, 4.622, 5.982], [-3.074, 7.701, 5.991], [-3.054, 1.549, 5.993], [-0.013, 1.527, 6.022], [-1.532, 4.646, 7.026], [-1.512, 7.703, 7.055], [1.53, 4.591, 7.084], [-4.638, 4.617, 7.104], [-1.543, 1.515, 7.153], [-1.451, 6.181, 8.058], [-1.61, 3.131, 8.107], [1.531, 6.101, 8.199], [-4.512, 6.093, 8.202], [-4.629, 3.078, 8.237], [-2.886, 6.108, 9.152], [-3.11, 8.95, 9.26], [-3.062, 3.102, 9.348], [1.301, 4.464, 9.573], [-0.776, 3.716, 9.682], [-0.158, 6.467, 9.851], [-5.037, 5.01, 10.355], [-2.471, 4.69, 10.918], [-3.001, 7.054, 11.151], [-1.709, 2.276, 11.183], [2.328, 6.209, 11.299], [-4.235, 2.515, 11.997], [0.341, 4.328, 12.082], [-3.918, 5.459, 12.787], [-1.583, 6.1, 12.81], [-0.074, 1.662, 12.834], [0.74, 6.897, 12.882], [-3.486, 8.138, 13.747], [-2.019, 3.525, 13.634], [-0.843, 7.727, 14.494], [0.748, 3.136, 14.546], [-0.063, 5.425, 14.582], [-4.662, 3.903, 14.468], [-1.212, 1.238, 15.346], [-2.734, 5.798, 15.369], [-3.134, 3.125, 16.167], [1.49, 4.663, 16.23], [-0.822, 3.878, 16.214], [-2.357, 8.52, 16.191], [-5.051, 5.044, 17.033], [-0.435, 6.595, 17.037], [-2.38, 4.661, 17.886], [2.284, 6.218, 17.848], [-1.624, 2.347, 17.871], [-3.102, 6.976, 17.876], [0.31, 4.274, 18.707], [-4.245, 2.758, 18.721], [-1.582, 6.179, 19.6], [-0.078, 1.621, 19.516], [0.733, 6.925, 19.518], [-3.923, 5.461, 19.582], [-3.507, 8.097, 20.313], [-1.959, 3.561, 20.441]]}, "structure_relaxed_in_r2scan": {"lattice_angstrom": [[3.079, 6.157, 0.0], [-6.157, 3.079, 0.0], [2.13, -0.175, 35.458]], "species": ["Co", "Co", "Co", "Co", "Hf", "Hf", "Co", "Co", "Co", "Co", "Hf", "Hf", "Si", "Si", "Si", "Si", "C", "C", "C", "C", "C", "Si", "Si", "Si", "Si", "Si", "C", "C", "C", "C", "C", "Si", "Si", "Si", "Si", "Si", "C", "C", "C", "C", "C", "Si", "Si", "Si", "Si", "Si", "C", "C", "C", "C", "C", "Si", "Si", "Si", "Si", "Si", "C", "C", "C", "C", "C", "Si", "Si", "Si", "Si", "Si", "C", "C", "C", "C", "C", "Si", "Si", "Si", "Si", "Si", "C", "C", "C", "C", "C", "Si", "Si", "Si", "Si", "Si", "C", "C", "C", "C", "C", "Si", "Si", "Si", "Si", "Si", "C", "C", "C", "C", "C", "Si", "Si", "Si", "Co", "Si", "Hf", "Hf", "Co", "Co", "Co", "Co", "Hf", "Hf", "Co", "Co", "Co", "Co", "Hf", "Hf", "Co", "Co", "Co", "Co", "Hf", "Hf", "Co", "Co", "Co", "Co", "Hf", "Hf", "Co", "Co", "Co", "Co", "Hf", "Hf", "Co", "Co", "Co", "Co", "Hf", "Hf"], "cartesian_positions_angstrom": [[-2.919, 7.863, -14.009], [-0.711, 0.955, -14.007], [-1.47, 3.262, -13.894], [-2.168, 5.578, -13.904], [-0.285, 7.479, -13.106], [1.127, 2.795, -13.015], [1.705, 5.421, -12.438], [-5.298, 3.314, -12.358], [-0.54, 4.791, -12.223], [-2.956, 4.218, -12.02], [-2.665, 6.706, -11.12], [-1.253, 1.428, -10.824], [-3.844, 2.401, -10.796], [-4.591, 4.642, -10.433], [1.068, 4.754, -10.407], [-1.475, 4.481, -10.222], [1.562, 3.154, -9.374], [-1.597, 6.103, -9.247], [1.476, 6.156, -9.232], [-4.561, 3.154, -9.22], [-1.525, 2.995, -9.183], [-0.048, 6.184, -8.18], [3.064, 6.131, -8.211], [-3.08, 6.168, -8.155], [0.01, 3.062, -8.162], [-3.048, 3.076, -8.11], [-0.008, 4.619, -7.084], [-3.081, 7.7, -7.079], [0.024, 1.516, -7.094], [-0.016, 7.69, -7.055], [-3.091, 4.63, -7.057], [1.528, 4.62, -5.997], [-1.533, 1.529, -5.996], [-1.542, 4.619, -5.983], [-1.547, 7.698, -5.977], [-4.62, 4.613, -5.976], [-4.621, 3.077, -4.89], [1.537, 3.083, -4.899], [1.543, 6.152, -4.901], [-1.538, 3.07, -4.904], [-1.538, 6.157, -4.895], [0.0, 6.157, -3.81], [-3.079, 3.079, -3.81], [-3.079, 6.157, -3.81], [0.0, 0.0, -3.81], [0.0, 3.079, -3.81], [-3.079, 1.539, -2.721], [-3.079, 4.618, -2.721], [-3.079, 7.696, -2.721], [0.0, 1.539, -2.721], [0.0, 4.618, -2.721], [1.539, 4.618, -1.633], [-1.539, 1.539, -1.633], [-1.539, 4.618, -1.633], [-1.539, 7.696, -1.633], [-4.618, 4.618, -1.633], [1.539, 6.157, -0.544], [-1.539, 3.079, -0.544], [-1.539, 6.157, -0.544], [-4.618, 3.079, -0.544], [1.539, 3.079, -0.544], [-3.079, 6.157, 0.544], [0.0, 0.0, 0.544], [0.0, 3.079, 0.544], [0.0, 6.157, 0.544], [-3.079, 3.079, 0.544], [-3.079, 7.696, 1.633], [0.0, 1.539, 1.633], [0.0, 4.618, 1.633], [-3.079, 1.539, 1.633], [-3.079, 4.618, 1.633], [-1.539, 4.618, 2.721], [-1.539, 7.696, 2.721], [-4.618, 4.618, 2.721], [1.539, 4.618, 2.721], [-1.539, 1.539, 2.721], [-1.539, 6.157, 3.81], [-4.618, 3.079, 3.81], [1.539, 3.079, 3.81], [1.539, 6.157, 3.81], [-1.539, 3.079, 3.81], [-0.003, 3.062, 4.894], [0.006, 6.161, 4.898], [-3.076, 3.082, 4.891], [-3.083, 6.159, 4.892], [-0.002, 0.003, 4.898], [0.005, 4.597, 5.964], [-3.103, 4.621, 5.969], [-3.074, 7.704, 5.978], [-3.06, 1.555, 5.986], [-0.011, 1.531, 6.01], [-1.544, 4.645, 7.014], [-1.517, 7.703, 7.048], [1.531, 4.596, 7.05], [-4.635, 4.618, 7.086], [-1.542, 1.524, 7.129], [-1.46, 6.183, 8.057], [-1.618, 3.134, 8.099], [1.52, 6.105, 8.154], [-4.515, 6.091, 8.189], [-4.638, 3.084, 8.243], [-2.878, 6.117, 9.161], [-3.135, 8.97, 9.239], [-3.057, 3.086, 9.347], [1.349, 4.462, 9.56], [-0.774, 3.728, 9.655], [-0.094, 6.47, 9.829], [-5.025, 5.005, 10.252], [-2.474, 4.666, 10.946], [-3.037, 7.032, 11.216], [-1.649, 2.288, 11.232], [2.326, 6.176, 11.304], [-4.235, 2.576, 11.97], [0.306, 4.301, 12.04], [-3.904, 5.41, 12.855], [-1.585, 6.122, 12.849], [-0.064, 1.572, 12.891], [0.71, 6.909, 12.926], [-3.498, 8.079, 13.744], [-2.023, 3.5, 13.684], [-0.836, 7.688, 14.593], [0.721, 3.089, 14.599], [-0.069, 5.384, 14.626], [-4.661, 3.856, 14.579], [-1.201, 1.187, 15.428], [-2.758, 5.769, 15.481], [-3.145, 3.08, 16.314], [1.482, 4.622, 16.33], [-0.837, 3.842, 16.326], [-2.367, 8.475, 16.322], [-5.07, 4.985, 17.201], [-0.436, 6.561, 17.173], [-2.381, 4.617, 18.054], [2.262, 6.162, 18.046], [-1.619, 2.313, 18.047], [-3.122, 6.929, 18.054], [0.316, 4.239, 18.878], [-4.265, 2.688, 18.951], [-1.594, 6.127, 19.797], [-0.081, 1.568, 19.762], [0.726, 6.91, 19.767], [-3.924, 5.406, 19.788], [-3.544, 8.062, 20.633], [-1.945, 3.507, 20.703]]}}], "notes_on_the_results": {"notes": ["the search could add or remove atoms at the chemical potentials given, as if from a reservoir, and the interface energy includes what that gained; had the two crystals been their only source, with pure elements left over, the same cells would give 1.93 J/m², or less if those elements reacted in turn", "the learned potential has no spin; in r²SCAN the moments were started parallel, and some may have turned over; no other start was tried, though another order may lie lower, and the real crystal may be antiferromagnetic or nonmagnetic"]}, "run_times": ["structure search with the learned potential PET-MAD (144 atoms): 1,190 s on 16 vCPUs (AMD EPYC).", "r²SCAN relaxation in our DFT code (144 atoms): 758 s on 16 vCPUs (Intel Xeon).", "r²SCAN single point in our DFT code (144 atoms): 4,188 s on 16 vCPUs (Intel Xeon).", "r²SCAN relaxation of the bulk contact, strained and unstrained, in our DFT code (6 atoms): 186 s on 4 vCPUs (AMD EPYC)."]}